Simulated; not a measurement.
{"formula": "Cs3LaPu2Te6", "space_group": "C2/m", "property": "orbital make-up of the electronic states", "method": {"name": "r²SCAN+rVV10, with Löwdin's projections of the states", "program": "our DFT code", "known_error": "In our tests on 61 crystals, our DFT code and VASP agreed within 0.05 eV on a centre and 1 point on a share nine times in ten, but another choice of orbitals often changes a share by 10 to 60% of itself, and typically moves a centre by 0.1 eV, or by 0.3 for an early metal's d and 0.7 for a metal's p."}, "notes": ["Our DFT code projects the states on free atoms' orbitals, made orthogonal by Löwdin's method, and our own script averages over energy, so counts and shares are approximate.", "A shell's centre is the mean energy of the middle 80% of its filled states, over all its element's atoms, and its marks are the means around their 10% and 90% points. Its count includes its share of the bonds, so a formally empty shell has one too.", "Energies are from the valence-band top, and states are counted down to −12 eV, or −17 for Cs 5p, La 5d, Pu 6d, Te 5s and Te 5p. A shell may have gaps between its marks, so its centre is a mean and needn't be a level. Weight in a distant band can pull a mark far out, and the centre too.", "In reality the 5f states of Pu are much changed by spin–orbit coupling and by correlation, which are left out, so their figures are only a rough guide.", "The shares of the highest filled and the lowest empty state are means over any states that are degenerate with them. Those within 0.3 eV can differ, since a flatter band nearby can outweigh that state.", "The rest of the states lies in shells that aren't named, such as most elements' outer s, or in no orbital, as between the atoms. Most metals' empty p shells aren't projected on, so their neighbours' counts and shares take in part of that weight.", "The empty d shell of Cs isn't projected on, so the other atoms' shares take in part of that weight.", "The d shells of La and Pu are wide enough to take in part of the neighbours' states, so their weight in the filled states can be too high.", "The f shell of La is empty in the free atom, so its count is mixed in from other states, and its weight in the filled states depends much on the projection.", "These states are calculated without spin–orbit coupling, which would split Cs 5p and Te 5p.", "The remaining notes are on the crystal's structure and ground state.", "A partly filled 5f shell has several states in r²SCAN, and a calculation can end in one that is up to 0.1 eV per atom above the lowest, with another gap and another ranking of the magnetic orders.", "With moments on an open 5f shell, the gap in r²SCAN+rVV10 was typically one to two thirds of HSE06's in our tests, both without spin–orbit coupling, which may narrow them.", "With spin–orbit coupling a gap in r²SCAN+rVV10 is usually too narrow, so it needn't be nearer the real one than the gap without.", "r²SCAN+rVV10 can choose the wrong magnetic order, or give one to a crystal that really has none."], "caution": "The crystal's structure or ground state is in some doubt; see the notes after the results.", "structure": {"cell": {"a": 8.077, "b": 13.983, "c": 9.222, "beta": 106.92}, "sites": [["Cs", "2a", 0, 0, 0], ["Cs", "4g", 0, 0.3355, 0], ["La", "2d", 0, 0.5, 0.5], ["Pu", "4h", 0, 0.1668, 0.5], ["Te", "4i", 0.2252, 0, 0.6941], ["Te", "8j", 0.235, 0.3302, 0.6953]], "relaxed_in": "r²SCAN+rVV10", "starting_structure": "a calculated one from the Alexandria database"}, "values": {"filled_shells": {"Cs 5p": {"electrons_per_atom": 6.0, "centre_eV": -8.71, "lower_mark_eV": -9.1, "upper_mark_eV": -8.5}, "La 5d": {"electrons_per_atom": 1.8, "centre_eV": null, "lower_mark_eV": null, "upper_mark_eV": -1.1}, "La 4f": {"electrons_per_atom": 0.2, "centre_eV": -1.07, "lower_mark_eV": -3.2, "upper_mark_eV": -0.3}, "Pu 6d": {"electrons_per_atom": 2.0, "centre_eV": null, "lower_mark_eV": null, "upper_mark_eV": -1.3}, "Pu 5f": {"electrons_per_atom": 5.3, "centre_eV": -0.58, "lower_mark_eV": -1.5, "upper_mark_eV": 0.0}, "Te 5s": {"electrons_per_atom": 1.7, "centre_eV": -10.14, "lower_mark_eV": -10.5, "upper_mark_eV": -9.2}, "Te 5p": {"electrons_per_atom": 4.7, "centre_eV": -1.61, "lower_mark_eV": -2.6, "upper_mark_eV": -0.7}}, "shares_within_0.3_eV_of_the_valence_band_top_percent": {"Pu 5f": 83, "Te 5p": 14, "Pu 6d": 1, "La 5d": 1, "the rest": 1}, "shares_within_0.3_eV_of_the_conduction_band_bottom_percent": {"Pu 5f": 87, "Te 5p": 8, "La 5d": 1, "Pu 6d": 1, "the rest": 2}, "shares_of_the_highest_filled_state_percent": {"Pu 5f": 88, "Te 5p": 11, "the rest": 1}, "shares_of_the_lowest_empty_state_percent": {"Pu 5f": 91, "Te 5p": 4, "La 5d": 3, "Pu 6d": 1, "the rest": 1}}, "ground_state": {"method": "r²SCAN+rVV10", "program": "our DFT code", "energy_above_hull_meV_per_atom": 0, "magnetic_order": "antiferromagnetic"}, "notes_on_the_results": {"notes": ["Part of La 5d lies far down, among the s bands, which pull its lower mark down to −8.4 eV, and can pull its centre too, which comes out at −2.31 eV, so neither is given as a value.", "Part of Pu 6d lies far down, among the s bands, which pull its lower mark down to −10.2 eV, and can pull its centre too, which comes out at −3.15 eV, so neither is given as a value.", "The highest energy at which Cs 5p holds most of the states is −8.31 eV, and the next band begins 5.10 eV above that.", "The remaining notes are on the crystal's structure and ground state.", "The ground state's moments on plutonium are the spins alone, without the orbital moments that spin–orbit coupling brings. The real moments on plutonium, and their order, may be quite different, or they may vanish.", "The ground state's band edges weren't searched for again with spin–orbit coupling, so its gap with that may be too wide."]}, "run_times": {"this_property": ["Our DFT code, r²SCAN+rVV10 single point with density of states (48 atoms, 36 k-points, 175-point k-mesh for the density of states, spin-polarised): 38 min on 16 vCPUs (Intel Xeon)."]}}